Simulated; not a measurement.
{"formula": "RbZnInBr4", "space_group": "P2_1/m", "property": "spin–orbit splittings at the band edges", "method": {"name": "r²SCAN with spin–orbit coupling", "program": "dft", "known_error": "In our tests on 11 semiconductors with no atom heavier than tellurium, r²SCAN's split-off energies were typically 5% under the measured ones (in Carrier and Wei, arXiv:cond-mat/0403409), while its gaps are usually too narrow, and its spin splittings have had only one test against measurement (Sakano et al., arXiv:1205.3005)."}, "notes": ["The bands, and so the gap, were made self-consistent with spin–orbit coupling, with no atom moved.", "The crystal has an inversion, which with time reversal keeps every level twofold, so no band's spins are split.", "Coordinates of k are in the reciprocal axes of the conventional cell.", "The remaining notes are on the crystal's structure and ground state.", "The gap of a halide in r²SCAN+rVV10 is typically 25 to 35% too narrow, by our tests."], "structure": {"cell": {"a": 7.049, "b": 7.305, "c": 9.407, "beta": 109.04}, "sites": [["Rb", "2e", 0.2002, 0.25, 0.0324], ["Zn", "2e", 0.8023, 0.25, 0.2258], ["In", "2e", 0.2856, 0.25, 0.5746], ["Br", "2e", 0.5732, 0.25, 0.3637], ["Br", "2e", 0.6508, 0.25, 0.956], ["Br", "4f", 0.0314, 0.5054, 0.2956]], "relaxed_in": "r²SCAN+rVV10", "starting_structure": "a calculated one from the Alexandria database"}, "values": {"r²SCAN_gap_without_the_coupling_eV": 3.52, "r²SCAN_gap_with_the_coupling_eV": 3.49, "valence_top_at": "near k = (0, 0.46, 0.5)", "conduction_bottom_at": "zone-boundary point k = (0, 0, 0.5)", "valence_spin_splitting_meV": 0, "valence_spin_splitting_coefficient_α_eV_Å": 0, "conduction_spin_splitting_meV": 0, "conduction_spin_splitting_coefficient_α_eV_Å": 0}, "ground_state": {"method": "r²SCAN+rVV10", "program": "dft", "energy_above_hull_meV_per_atom": 9, "magnetic_order": "none"}, "notes_on_the_results": {"notes": ["Without the coupling, neither edge is a threefold level that lies clear of the other bands, so no split-off energy is given."]}, "run_times": {"this_property": ["r²SCAN single point (14 atoms, 24 k-points): 15 s on 4 vCPUs (Intel Xeon).", "r²SCAN single point (14 atoms, 90 k-points): 10 s on 16 vCPUs (Intel Xeon).", "r²SCAN single point with band energies, 2 runs (14 atoms, 24 k-points): 7 s (bands at 31 k-points) and 23 s (bands at 77 k-points) on 16 vCPUs (Intel Xeon).", "r²SCAN single point with band energies (14 atoms, 24 k-points, bands at 20 k-points): 21 s on 4 vCPUs (Intel Xeon).", "r²SCAN+SOC single point with band energies (14 atoms, 24 k-points, with a search for the band edges over many further k-points): 20 s on 16 vCPUs (Intel Xeon).", "Together these used 18 vCPU-minutes."]}}